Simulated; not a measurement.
{"formula": "Ta5Ge3", "space_group": "I4/mcm", "property": "orbital make-up of the electronic states", "method": {"name": "r²SCAN, with Löwdin's projections of the states", "program": "our DFT code", "known_error": "In our tests on 61 crystals, our DFT code and VASP agreed within 0.05 eV on a centre and 1 point on a share nine times in ten, but another choice of orbitals often changes a share by 10 to 60% of itself, and typically moves a centre by 0.1 eV, or by 0.3 for an early metal's d and 0.7 for a metal's p."}, "notes": ["Our DFT code projects the states on free atoms' orbitals, made orthogonal by Löwdin's method, and our own script averages over energy, so counts and shares are approximate.", "A shell's centre is the mean energy of the middle 80% of its filled states, over all its element's atoms, and its marks are the means around their 10% and 90% points. Its count includes its share of the bonds, so a formally empty shell has one too.", "Energies are from the Fermi level, and states are counted down to −17 eV. A shell may have gaps between its marks, so its centre is a mean and needn't be a level. Weight in a distant band can pull a mark far out, and the centre too.", "Densities of states are of both spins, and are converged to about 5%, except beside narrow peaks and in dips. Those at the Fermi level are averaged over about 0.1 eV, so beside a steep edge they take in its tail.", "The rest of the states lies in shells that aren't named, such as most elements' outer s, or in no orbital, as between the atoms. Most metals' empty p shells aren't projected on, so their neighbours' counts and shares take in part of that weight.", "These states are calculated without spin–orbit coupling, which would split Ta 5d."], "values": {"filled_shells": {"Ta 5d": {"electrons_per_atom": 4.1, "centre_eV": -2.92, "lower_mark_eV": -6.8, "upper_mark_eV": -1.0}, "Ge 4s": {"electrons_per_atom": 1.2, "centre_eV": -10.37, "lower_mark_eV": -12.3, "upper_mark_eV": -6.3}, "Ge 4p": {"electrons_per_atom": 3.0, "centre_eV": -4.54, "lower_mark_eV": -7.4, "upper_mark_eV": -2.3}}, "states_at_the_fermi_level_per_eV_per_atom": 0.38, "mean_states_per_eV_per_atom_in_ranges_from_the_fermi_level": {"−1.5 to 0 eV": 0.34, "−0.3 to 0 eV": 0.32, "0 to 0.3 eV": 0.42, "0 to 1.5 eV": 0.6}, "shares_at_the_fermi_level_percent": {"Ta 5d": 87, "Ge 4p": 8, "Ge 4s": 1, "the rest": 4}, "states_at_the_fermi_level_per_eV_per_atom_of_its_element": {"Ta 5d": 0.52, "Ge 4s": 0.006, "Ge 4p": 0.082}}, "structure": {"cell": {"a": 6.627, "c": 12.024}, "sites": [["Ta", "4c", 0, 0, 0], ["Ta", "16l", 0.1609, 0.6609, 0.1539], ["Ge", "4a", 0, 0, 0.25], ["Ge", "8h", 0.364, 0.864, 0]], "relaxed_in": "r²SCAN", "starting_structure": "a calculated one from the Materials Project"}, "ground_state": {"method": "r²SCAN", "program": "our DFT code", "energy_above_hull_meV_per_atom": 0, "magnetic_order": "none"}, "notes_on_the_results": {"notes": ["Within 1.5 eV of the Fermi level the density of states, per eV and atom and averaged over about 0.1 eV, is highest (0.87) at the upper end of that range. Within 1.5 eV of the Fermi level it is lowest (0.15) at −0.50 eV."]}, "run_times": {"this_property": ["Our DFT code, r²SCAN single point with density of states (16 atoms, 6×6×6 k-mesh, 12×12×12 k-mesh for the density of states): 45 s on 16 vCPUs (AMD EPYC)."]}}